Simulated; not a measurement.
{"formula": "Fr4I3Cl", "space_group": "Cmmm", "property": "refractive index and optical absorption", "method": {"name": "r²SCAN+rVV10 by independent particles, moved to HSE06's gap, without excitons, local fields, phonons or spin–orbit coupling", "program": "dft", "known_error": "In our tests on 54 crystals with direct gaps over 1.2 eV, it missed the refractive index measured below the gap by 3% on average, while Abbe numbers were about a quarter too high, and absorption near the edge was often only half the measured."}, "notes": ["If p, d or f levels of I form a band edge, spin–orbit coupling mixes them, which can brighten a weak or forbidden transition, though not one that parity forbids, and can shrink the spread between polarisations.", "The onsets rest on HSE06's gap, which is too narrow in such halides, and leave out excitons, which lower a real edge and so take back part of that error. In our tests on five, that gap lay from 1.5 eV under the measured edge of absorption to 0.3 above it.", "The remaining notes are on the crystal's structure and ground state.", "Nearly all the compounds of Fr from which the hull is built are copies of like elements' compounds, so a missing competing phase is likelier than usual.", "The gap of a halide in r²SCAN+rVV10 is typically 25 to 35% too narrow, by our tests.", "With spin–orbit coupling a gap in r²SCAN+rVV10 is usually too narrow, so it needn't be nearer the real one than the gap without."], "caution": "Some of these results are doubtful; see the notes after them.", "values": {"refractive_index_at_long_wavelengths": 1.7, "electronic_permittivity": 2.9, "refractive_index_at_589_nm": 1.74, "refractive_index_at_589_nm_by_polarisation": {"along a": 1.74, "along b": 1.74, "along c": 1.73}, "birefringence_at_long_wavelengths": 0.004, "birefringence_at_589_nm": 0.004, "abbe_number": 29, "onset_of_direct_absorption_at_1_per_μm_eV": 4.61, "onset_above_band_gap_eV": 0.12, "onset_of_direct_absorption_at_10_per_μm_eV": 5.41, "direct_absorption_at_589_nm_per_μm": 0, "efficiency_of_an_ideal_solar_cell_0.5_μm_thick_by_direct_absorption_percent": 0.0}, "structure": {"cell": {"a": 10.821, "b": 15.281, "c": 5.397}, "sites": [["Fr", "4g", 0.2301, 0, 0], ["Fr", "4j", 0, 0.2385, 0.5], ["I", "2c", 0.5, 0, 0.5], ["I", "4e", 0.25, 0.25, 0], ["Cl", "2d", 0, 0, 0.5]], "relaxed_in": "r²SCAN+rVV10", "starting_structure": "a guess, made by putting other elements into another crystal's structure, with its cell estimated from like compounds, by learned potentials and a fit to DFT's volumes"}, "ground_state": {"method": "r²SCAN+rVV10", "program": "dft", "energy_above_hull_meV_per_atom": 70, "magnetic_order": "none"}, "notes_on_the_results": {"notes": ["Every transition is moved up by 0.55 eV, which makes the least direct gap 4.50 eV, as in HSE06. That is also its band gap.", "The transition across r²SCAN+rVV10's least direct gap, at Γ, is weak: its Kane energy 2|p|²/m is 0.94 eV, as a mean over polarisations (0.00 along a, 0.00 along b and 2.8 along c). The first transition at that point whose mean Kane energy is 1 eV or more lies 0.11 eV higher.", "Some polarisation reaches 1 per μm at 4.55 eV, and at 4.65 eV all of them do, a spread of 0.10 eV. By axis, it is first reached at 4.65 eV along a, 4.60 eV along b and 4.55 eV along c.", "Up to 11 eV, the mean ε₂, smoothed by 0.1 eV, has peaks of 3.4 at 6.9 eV and 4.4 at 8.6 eV.", "Spin–orbit coupling, which is left out, narrows the least direct gap by 0.31 eV, and may move the onsets by as much."]}, "run_times": {"this_property": ["HSE06 single point with band energies (8 atoms, 12 k-points, bands at 3 k-points): 8 s on 16 vCPUs (AMD EPYC).", "r²SCAN+rVV10 single point with independent-particle optics, 2 runs (8 atoms, 48 k-points): 69 s (1 k-point for the optics, 31 empty bands) and 11 min (72 empty bands, k·p interpolation between the k-points) on 4 vCPUs (Intel Xeon).", "Together these used 51 vCPU-minutes."]}}